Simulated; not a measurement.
{"formula": "Zr2PtAu", "space_group": "P2_1/m", "property": "relaxed structure and formation energy", "method": {"name": "r²SCAN", "program": "our DFT code", "known_error": "On alloys and other crystals with few anions or none in our tests, it missed measured formation enthalpies by 0.05 eV per atom and volumes by 1.5% on average. Its competing phases and elements may have used any of our builds. Put on one zero, their energies agreed within 0.13 meV per atom in nine of ten, but about one magnetic run in fifty ended in another state."}, "notes": ["A learned potential took the relaxation's first steps, and DFT finished it. No distortion of lower symmetry was looked for, except any that an order of spins or orbitals brings, so the crystal may be unstable against one.", "The values with spin–orbit coupling rest on a further run, with no atom moved. All the others leave it out. In our tests on six compounds, our DFT code and VASP differed by 0.01 eV per atom on average in the coupling's effect on the formation energy.", "The hull is built from a list of measured and predicted phases of these elements, in the same method. Most of those were relaxed by a learned potential and then loosely by DFT, which in a few left the potential's cell as it was.", "In our tests the cohesive energies of 22 transition metals missed by 0.4 eV per atom on average, and a compound carries its elements' errors in proportion.", "The states at the Fermi level are averaged over about 0.1 eV.", "A label such as Zr1 counts that element's sites, in the structure's order.", "The formation energy is relative to ω-Zr (lower in r²SCAN than its usual form), fcc Pt and fcc Au.", "Our list of phases has no other structure of this formula, so none was compared."], "values": {"formation_energy_eV_per_atom": -0.89, "energy_above_hull_meV_per_atom": 13, "cohesive_energy_eV_per_atom": 6.01, "band_gap_eV": 0.0, "states_at_fermi_level_per_eV_per_atom": 0.66, "unenhanced_sommerfeld_coefficient_mJ_per_K2_per_mol_of_atoms": 1.56, "density_g_per_cm3": 12.03, "volume_Å3_per_atom": 19.83, "magnetic_order": "none", "formation_energy_with_spin_orbit_eV_per_atom": -0.915, "band_gap_with_spin_orbit_eV": 0.0, "states_at_fermi_level_with_spin_orbit_per_eV_per_atom": 0.64, "dimensions_of_bonding": 3, "is_polar": false, "nearest_neighbours_Å": {"Zr–Pt": 2.78, "Zr–Au": 2.83}, "neighbours": {"Zr1": "4 Pt (1 at 2.78, 2 at 2.80 and 1 at 3.06 Å), 3 Au (2 at 2.85 and 1 at 2.98 Å) and 8 Zr at 3.41 to 3.73 Å", "Zr2": "3 Pt (2 at 2.80 and 1 at 2.96 Å), 4 Au (1 at 2.83, 2 at 2.87 and 1 at 2.98 Å) and 8 Zr at 3.41 to 3.73 Å", "Pt": "7 Zr at 2.78 to 3.06 Å and 2 Au at 2.87 Å", "Au": "7 Zr at 2.83 to 2.98 Å and 2 Pt at 2.87 Å"}, "lowest_mixture_of_other_formulas": [{"formula": "ZrAu", "space_group": "P4/nmm", "share_of_atoms": 0.5, "formation_energy_eV_per_atom": -0.599, "structure_is_by_analogy": true}, {"formula": "ZrPt", "space_group": "Cmcm", "share_of_atoms": 0.5, "formation_energy_eV_per_atom": -1.207, "structure_is_from": "the Materials Project"}], "energy_above_that_mixture_meV_per_atom": 13}, "structure": {"cell": {"a": 5.544, "b": 4.313, "c": 7.032, "beta": 109.4}, "sites": [["Zr", "2e", 0.2094, 0.25, 0.4341], ["Zr", "2e", 0.226, 0.25, 0.9226], ["Pt", "2e", 0.6773, 0.25, 0.296], ["Au", "2e", 0.6849, 0.25, 0.7923]], "relaxed_in": "r²SCAN", "before_relaxation": {"source": "a guess, made by putting other elements into another crystal's structure, and relaxing or resizing it with learned potentials", "space_group": "P2_1/m", "cell": {"a": 5.518, "b": 4.349, "c": 6.986, "beta": 109.14}, "sites": [["Zr", "2e", 0.2049, 0.25, 0.4314], ["Zr", "2e", 0.2223, 0.25, 0.9235], ["Pt", "2e", 0.6767, 0.25, 0.2951], ["Au", "2e", 0.6813, 0.25, 0.791]]}}, "notes_on_the_results": {"notes": ["The relaxed crystal is itself among the listed phases, one built by analogy with a form of Zr₂PtCu.", "No lower state came from starting with parallel or opposed spins."]}, "run_times": {"relaxation_and_ground_state": ["The learned potential PET-MAD, first guess at the structure, which DFT may not use (8 atoms): 12 s on 4 vCPUs (AMD EPYC).", "Our DFT code, r²SCAN single point, 10 runs (8 atoms): from 12 s (210 k-points, light settings) to 36 s (210 k-points, spin-polarised, light settings) on 4 vCPUs (AMD EPYC), summing to 3.6 min.", "Our DFT code, r²SCAN single point, 3 runs: from 11 s (8 atoms, 560 k-points) to 15 s (16 atoms, 96 k-points, spin-polarised, light settings) on 16 vCPUs (AMD EPYC), summing to 40 s.", "Our DFT code, r²SCAN relaxation (8 atoms, 240 k-points, 6 steps): 15 s on 16 vCPUs (AMD EPYC).", "Our DFT code, r²SCAN single point with band energies (8 atoms, 294 k-points, bands at 370 k-points): 13 s on 16 vCPUs (AMD EPYC).", "Our DFT code, r²SCAN single point with density of states (8 atoms, 120 k-points, 960-point k-mesh for the density of states): 13 s on 16 vCPUs (Intel Xeon).", "Our DFT code, r²SCAN+SOC single point with density of states (8 atoms, 120 k-points, 960-point k-mesh for the density of states): 37 s on 16 vCPUs (AMD EPYC).", "Together these used 47 vCPU-minutes."]}}